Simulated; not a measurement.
{"formula": "PbHgTeO6", "space_group": "P-31c", "property": "orbital make-up of the electronic states", "method": {"name": "r²SCAN, with Löwdin's projections of the states", "program": "our DFT code", "known_error": "In our tests on 61 crystals, our DFT code and VASP agreed within 0.05 eV on a centre and 1 point on a share nine times in ten, but another choice of orbitals often changes a share by 10 to 60% of itself, and typically moves a centre by 0.1 eV, or by 0.3 for an early metal's d and 0.7 for a metal's p."}, "notes": ["Our DFT code projects the states on free atoms' orbitals, made orthogonal by Löwdin's method, and our own script averages over energy, so counts and shares are approximate.", "A shell's centre is the mean energy of the middle 80% of its filled states, over all its element's atoms, and its marks are the means around their 10% and 90% points. Its count includes its share of the bonds, so a formally empty shell has one too.", "What a shell has below the lowest energy that is counted, as in the 2s bands of N, O and F, is left out, so its count can be short.", "Energies are from the valence-band top, and states are counted down to −12 eV, or −17 for Pb 6s, Hg 5d and Te 5s. A shell may have gaps between its marks, so its centre is a mean and needn't be a level. Weight in a distant band can pull a mark far out, and the centre too.", "The shares of the highest filled and the lowest empty state are means over any states that are degenerate with them. Those within 0.3 eV can differ, since a flatter band nearby can outweigh that state.", "These states are calculated without spin–orbit coupling, which would split Hg 5d, Pb 6p and Te 5p."], "caution": "Some of these results are doubtful; see the notes after them.", "values": {"filled_shells": {"Pb 6s": {"electrons_per_atom": 0.9, "centre_eV": -7.16, "lower_mark_eV": -9.2, "upper_mark_eV": -5.7}, "Pb 6p": {"electrons_per_atom": 0.9, "centre_eV": -3.65, "lower_mark_eV": -5.7, "upper_mark_eV": -1.9}, "Hg 5d": {"electrons_per_atom": 9.9, "centre_eV": -4.43, "lower_mark_eV": -5.6, "upper_mark_eV": -2.2}, "Te 5s": {"electrons_per_atom": 0.7, "centre_eV": -9.54, "lower_mark_eV": -10.0, "upper_mark_eV": -7.7}, "Te 5p": {"electrons_per_atom": 1.2, "centre_eV": -5.12, "lower_mark_eV": -6.0, "upper_mark_eV": -3.1}, "O 2p": {"electrons_per_atom": 5.0, "centre_eV": -2.4, "lower_mark_eV": -5.9, "upper_mark_eV": -0.5}}, "shares_within_0.3_eV_of_the_valence_band_top_percent": {"O 2p": 86, "Hg 5d": 11, "the rest": 2}, "shares_within_0.3_eV_of_the_conduction_band_bottom_percent": {"O 2p": 21, "Pb 6s": 17, "Te 5s": 9, "the rest": 51}, "shares_of_the_highest_filled_state_percent": {"O 2p": 83, "Hg 5d": 14, "the rest": 3}, "shares_of_the_lowest_empty_state_percent": {"Pb 6s": 18, "O 2p": 14, "Te 5s": 10, "the rest": 57}}, "structure": {"cell": {"a": 5.47, "c": 9.616}, "sites": [["Pb", "2c", "1/3", "2/3", 0.25], ["Hg", "2b", 0, 0, 0], ["Te", "2d", "2/3", "1/3", 0.25], ["O", "12i", 0.032, 0.3822, 0.6361]], "relaxed_in": "r²SCAN", "starting_structure": "a calculated one from the Alexandria database"}, "ground_state": {"method": "r²SCAN", "program": "our DFT code", "energy_above_hull_meV_per_atom": 50, "magnetic_order": "none"}, "notes_on_the_results": {"notes": ["The rest of the states lies in shells that aren't named, such as most elements' outer s, or in no orbital, as between the atoms. At the conduction-band bottom it is so large that the named shells are a poor description. Most metals' empty p shells aren't projected on, so their neighbours' counts and shares take in part of that weight.", "The remaining notes are on the crystal's structure and ground state.", "In r²SCAN, a gap as narrow as this crystal's is often half the real one, or less."]}, "run_times": {"this_property": ["Our DFT code, r²SCAN single point with density of states (18 atoms, 108 k-points, 864-point k-mesh for the density of states): 28 s on 16 vCPUs (Intel Xeon)."]}}